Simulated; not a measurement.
{"formula": "Nb5Pd2", "space_group": "I4/mmm", "property": "Bader charges", "method": {"name": "r²SCAN, with Bader's analysis of the density", "program": "our DFT code", "known_error": "In our tests on over 100 crystals, our DFT code's and VASP's mean charges of an element differed by 0.01 e in the median, and by about 0.3 e at most, in perchlorates, where our DFT code's match a calculation with all the electrons."}, "notes": ["Sites are numbered by element in the order of the structure's list, and are given only where an element's atoms differ by 0.05 e or more.", "A Bader charge is not an oxidation state: in a salt it's usually smaller, and in an alloy it also counts how the atoms share the space.", "Our own script averages the atoms' charges, and gives any maximum of the density on a bond between two like atoms of a non-metal or metalloid to those atoms.", "Electrons between the atoms, as in an electride, count as an atom's unless the density has a maximum there."], "values": {"mean_charges_e": {"Nb": 0.31, "Pd": -0.78}, "charges_of_unlike_sites_e": {"Nb1": 0.04, "Nb2": 0.68, "Nb3": 0.08}, "mean_basin_volumes_Å3": {"Nb": 16.9, "Pd": 17.9}}, "structure": {"cell": {"a": 3.3, "c": 22.053}, "sites": [["Nb", "2a", 0, 0, 0], ["Nb", "4e", 0, 0, 0.1502], ["Nb", "4e", 0, 0, 0.4256], ["Pd", "4e", 0, 0, 0.2862]], "relaxed_in": "r²SCAN", "starting_structure": "a calculated one from the Alexandria database"}, "ground_state": {"method": "r²SCAN", "program": "our DFT code", "energy_above_hull_meV_per_atom": 20, "magnetic_order": "none"}, "run_times": {"this_property": ["Our DFT code, r²SCAN single point with Bader charges (7 atoms, 675 k-points): 10 s on 4 vCPUs (AMD EPYC)."]}}